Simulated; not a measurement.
{"formula": "BeS", "space_group": "P6_3mc", "property": "Seebeck coefficient against doping and temperature", "of": {"carriers": "electrons"}, "method": {"name": "Boltzmann equation at a constant relaxation time, on r²SCAN's bands with spin–orbit coupling", "program": "The DFT code and BoltzTraP2 26.3.1", "known_error": "In our only tests with gaps over 1 eV in r²SCAN, on three oxides and TiCoSb, whose gaps reach 2.2 eV, it fell short of all 14 measured coefficients, typically by a third. Our checks add no k-points between the lines that a note describes, so a value can occasionally be off by several times what they show, above all where many bands cross near an edge, as in a supercell."}, "notes": ["Each mass is that of one parabolic band with as many electrons and the same conductivity or Seebeck coefficient.", "The values without an axis are for grains of all orientations side by side.", "While one sign of carrier conducts, the coefficient depends on how the relaxation time changes with energy, and not on its length. The second set of values has scattering in proportion to the density of states, which in doped crystals missed measurements by more, nearly always falling short, and sometimes had the wrong sign.", "The highest power factor is sought among the dopings of 10¹⁷ to 10²¹ per cm³ that give the coefficient the carriers' own sign, and leave the Fermi level within 0.5 eV of the gap.", "Doping only moves the Fermi level in the static crystal's bands, which is crude at 10²¹ per cm³. Phonon drag and polarons are left out, and whether the crystal can be so doped or so heated isn't calculated.", "The remaining notes are on the crystal's structure and ground state.", "The gap in r²SCAN is typically 20 to 30% too narrow, by our tests."], "values": {"net_doping_per_cm3": [1e+18, 1e+19, 1e+20, 1e+21], "seebeck_coefficient_microvolt_per_K": {"300 K": [-503, -307, -129, -22], "600 K": [-583, -385, -192, -50], "900 K": [-627, -429, -234, -77]}, "seebeck_coefficient_with_scattering_by_density_of_states_microvolt_per_K": {"300 K": [-457, -263, -104, -1], "600 K": [-553, -356, -172, -14], "900 K": [-600, -402, -210, -33]}, "seebeck_coefficient_by_axis_microvolt_per_K": {"a": {"300 K": [-511, -315, -135, -22], "600 K": [-590, -392, -198, -49], "900 K": [-632, -434, -238, -77]}, "c": {"300 K": [null, null, null, null], "600 K": [null, null, null, null], "900 K": [null, null, null, null]}}, "conductivity_over_relaxation_time_1e18_per_ohm_m_s": {"300 K": [0.055, 0.55, 5.2, 41], "600 K": [0.05, 0.5, 4.9, 41], "900 K": [0.048, 0.48, 4.7, 40]}, "conductivity_over_relaxation_time_by_axis_1e18_per_ohm_m_s": {"a": {"300 K": [0.07, 0.7, 6.9, 60], "600 K": [0.068, 0.68, 6.7, 59], "900 K": [0.066, 0.66, 6.5, 59]}, "c": {"300 K": [null, null, null, null], "600 K": [null, null, null, null], "900 K": [null, null, null, null]}}, "fermi_level_above_the_conduction_band_bottom_eV": {"300 K": [-0.09, -0.02, 0.06, 0.37], "600 K": [-0.23, -0.11, 0.03, 0.36], "900 K": [-0.39, -0.21, -0.01, 0.34]}, "conductivity_mass_in_electron_masses": {"300 K": [0.51, 0.52, 0.55, 0.69], "600 K": [0.56, 0.56, 0.58, 0.69], "900 K": [0.59, 0.59, 0.6, 0.7]}, "seebeck_mass_in_electron_masses": {"300 K": [1.1, 1.1, 1.1, 0.75], "600 K": [1.0, 1.0, 0.97, 0.84], "900 K": [0.94, 0.94, 0.92, 0.89]}, "highest_power_factor_over_relaxation_time_1e10_W_per_m_K2_s": {"300 K": 8.7, "600 K": 19, "900 K": 29}, "doping_at_that_power_factor_per_cm3": {"300 K": 7e+19, "600 K": 1e+20, "900 K": 2e+20}, "seebeck_coefficient_at_that_power_factor_microvolt_per_K": {"300 K": -150, "600 K": -162, "900 K": -162}, "gap_of_these_bands_eV": 3.67}, "structure": {"cell": {"a": 3.442, "c": 39.393}, "sites": [["Be", "2a", 0, 0, 0], ["Be", "2a", 0, 0, 0.2141], ["Be", "2b", "1/3", "2/3", 0.0714], ["Be", "2b", "1/3", "2/3", 0.2855], ["Be", "2b", "1/3", "2/3", 0.4286], ["Be", "2b", "1/3", "2/3", 0.6428], ["Be", "2b", "1/3", "2/3", 0.857], ["S", "2a", 0, 0, 0.0535], ["S", "2a", 0, 0, 0.2677], ["S", "2b", "1/3", "2/3", 0.1249], ["S", "2b", "1/3", "2/3", 0.339], ["S", "2b", "1/3", "2/3", 0.4821], ["S", "2b", "1/3", "2/3", 0.6963], ["S", "2b", "1/3", "2/3", 0.9107]], "relaxed_in": "r²SCAN", "starting_structure": "a guess, made by putting other elements into another crystal's structure, and relaxing or resizing it with learned potentials"}, "ground_state": {"method": "r²SCAN", "program": "dft", "energy_above_hull_meV_per_atom": 0, "magnetic_order": "none"}, "notes_on_the_results": {"notes": ["The bands have a gap of 3.67 eV, against a gap of 3.70 eV without spin–orbit coupling.", "The sums count the calculated bands' states within 1.2 eV of the band edges, with BoltzTraP2's limit on the Fermi function's argument (fd._FD_XMAX) set to 60. For the second set, our script finds the mean squared velocity at each energy in bins of 0.005 meV, on up to eight randomly shifted k-meshes.", "BoltzTraP2 interpolated the bands from 274 k-points that symmetry leaves distinct, and misses further points near the edges by about 4 meV. The crystal's lattice planes lie up to 39.4 Å apart, so each k-point near a band edge was put on a line of 16 across the zone, at right angles to those planes. As a check, the sums were repeated with lines of half as many, and with a Fourier series that is smoother from one line to the next, each time with other random shifts. That changes the given tables of Seebeck coefficients and conductivities by 5% or less, with a coefficient's size taken as at least 86 μV/K and at most 500. Any that it changes by over 5%, or doesn't give, is null, as is an axis's coefficient wherever its conductivity is. So is any mass or power factor that rests on one, or itself changes by over 10%, or whose best doping isn't settled."]}, "run_times": {"this_property": ["r²SCAN+SOC single point with band energies, 3 runs (28 atoms, 49 k-points): from 22 s (bands at 17 k-points) to 56 s (bands at 71 k-points) on 16 vCPUs (AMD EPYC), summing to 1.7 min.", "r²SCAN+SOC single point with band energies (28 atoms, 49 k-points, bands at 216 k-points): 6.2 min on 16 vCPUs (Intel Xeon).", "BoltzTraP2, band interpolation and Boltzmann transport, 3 runs (28 atoms, 76 bands): from 2.2 min (154 irreducible k-points) to 7.3 min (274 irreducible k-points) on 4 vCPUs (AMD EPYC), summing to 15 min.", "Together these used 3.1 vCPU-hours."]}}